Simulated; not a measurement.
{"formula": "K2Ca2(SO4)3", "space_group": "P2_12_12_1", "property": "orbital make-up of the electronic states", "method": {"name": "r²SCAN, with Löwdin's projections of the states", "program": "our DFT code", "known_error": "In our tests on 61 crystals, our DFT code and VASP agreed within 0.05 eV on a centre and 1 point on a share nine times in ten, but another choice of orbitals often changes a share by 10 to 60% of itself, and typically moves a centre by 0.1 eV, or by 0.3 for an early metal's d and 0.7 for a metal's p."}, "notes": ["Our DFT code projects the states on free atoms' orbitals, made orthogonal by Löwdin's method, and our own script averages over energy, so counts and shares are approximate.", "A shell's centre is the mean energy of the middle 80% of its filled states, over all its element's atoms, and its marks are the means around their 10% and 90% points. Its count includes its share of the bonds, so a formally empty shell has one too.", "What a shell has below the lowest energy that is counted, as in the 2s bands of N, O and F, is left out, so its count can be short.", "Energies are from the valence-band top, and states are counted down to −12 eV, or −17 for K 3p. A shell may have gaps between its marks, so its centre is a mean and needn't be a level. Weight in a distant band can pull a mark far out, and the centre too.", "The shares of the highest filled and the lowest empty state are means over any states that are degenerate with them. Those within 0.3 eV can differ, since a flatter band nearby can outweigh that state.", "The empty d shell of Ca is projected on for the shares, and not for the counts.", "The d shell of Ca is wide enough to take in part of the neighbours' states, so its weight in the filled states can be too high.", "The remaining notes are on the crystal's structure and ground state.", "The gap in r²SCAN is typically 20 to 30% too narrow, by our tests."], "caution": "Some of these results are doubtful; see the notes after them.", "structure": {"cell": {"a": 10.099, "b": 10.324, "c": 10.506}, "sites": [["K", "4a", 0.0622, 0.0234, 0.0635], ["K", "4a", 0.1891, 0.3306, 0.6873], ["Ca", "4a", 0.0737, 0.8982, 0.4061], ["Ca", "4a", 0.1785, 0.6974, 0.8393], ["S", "4a", 0.0195, 0.2044, 0.3705], ["S", "4a", 0.1302, 0.0016, 0.7168], ["S", "4a", 0.2445, 0.6073, 0.5036], ["O", "4a", 0.0259, 0.0949, 0.6833], ["O", "4a", 0.0297, 0.5806, 0.1832], ["O", "4a", 0.0412, 0.3007, 0.2679], ["O", "4a", 0.079, 0.9065, 0.8107], ["O", "4a", 0.0791, 0.7559, 0.0388], ["O", "4a", 0.1189, 0.3455, 0.9844], ["O", "4a", 0.1484, 0.1803, 0.434], ["O", "4a", 0.1529, 0.6904, 0.43], ["O", "4a", 0.1765, 0.9302, 0.6028], ["O", "4a", 0.2068, 0.6067, 0.639], ["O", "4a", 0.2311, 0.4729, 0.4545], ["O", "4a", 0.2441, 0.0729, 0.7721]], "relaxed_in": "r²SCAN", "starting_structure": "a calculated one from the Materials Project"}, "values": {"filled_shells": {"K 3p": {"electrons_per_atom": 6.0, "centre_eV": -10.94, "lower_mark_eV": -11.0, "upper_mark_eV": -10.9}, "S 3p": {"electrons_per_atom": 1.2, "centre_eV": -5.8, "lower_mark_eV": -6.1, "upper_mark_eV": -4.1}, "O 2p": {"electrons_per_atom": 5.0, "centre_eV": -2.47, "lower_mark_eV": -6.2, "upper_mark_eV": -0.2}}, "shares_within_0.3_eV_of_the_valence_band_top_percent": {"O 2p": 98, "Ca 3d": 1, "the rest": 1}, "shares_within_0.3_eV_of_the_conduction_band_bottom_percent": {"O 2p": 2, "Ca 3d": 2, "the rest": 95}, "shares_of_the_highest_filled_state_percent": {"O 2p": 99, "the rest": 1}, "shares_of_the_lowest_empty_state_percent": {"Ca 3d": 2, "O 2p": 1, "the rest": 97}}, "ground_state": {"method": "r²SCAN", "program": "our DFT code", "energy_above_hull_meV_per_atom": 6, "magnetic_order": "none"}, "notes_on_the_results": {"notes": ["The highest energy at which K 3p holds most of the states is −10.88 eV, and the next band begins 2.00 eV above that.", "The rest of the states lies in shells that aren't named, such as most elements' outer s, or in no orbital, as between the atoms. At the conduction-band bottom it is so large that the named shells are a poor description. Most metals' empty p shells aren't projected on, so their neighbours' counts and shares take in part of that weight."]}, "run_times": {"this_property": ["Our DFT code, r²SCAN single point with density of states, 2 runs (76 atoms, 3×3×3 k-mesh, 6×6×6 k-mesh for the density of states): 14 to 33 min each on 16 vCPUs (Intel Xeon).", "Of these, the runs added for the analysis of the shells (methods run: r²SCAN) used 8.8 vCPU-hours.", "Of these, the runs added for the analysis of the band edges (methods run: r²SCAN) used 3.7 vCPU-hours.", "A calculation may also rest on runs that weren't added for it."]}}